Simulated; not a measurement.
{"formula": "CaLa3Ni", "space_group": "C2/m", "property": "relaxed structure and formation energy", "method": {"name": "r²SCAN", "program": "dft", "known_error": "On alloys and other crystals with few anions or none in our tests, it missed measured formation enthalpies by 0.05 eV per atom and volumes by 1.5% on average. Its competing phases and elements may have used any of our builds. Put on one zero, their energies agreed within 0.13 meV per atom in nine of ten, but about one magnetic run in fifty ended in another state."}, "notes": ["A learned potential took the relaxation's first steps, and DFT finished it. No distortion of lower symmetry was looked for, except any that an order of spins or orbitals brings, so the crystal may be unstable against one.", "The hull is built from a list of measured and predicted phases of these elements, in the same method. Most of those were relaxed by a learned potential and then loosely by DFT, which in a few left the potential's cell as it was.", "In our tests the cohesive energies of 22 transition metals missed by 0.4 eV per atom on average, and a compound carries its elements' errors in proportion.", "The states at the Fermi level are averaged over about 0.1 eV.", "A label such as La1 counts that element's sites, in the structure's order.", "The formation energy is relative to fcc Ca, double hcp La and ferromagnetic fcc Ni.", "Our list of phases has no other structure of this formula, so none was compared."], "caution": "Some of these results are doubtful; see the notes after them.", "values": {"formation_energy_eV_per_atom": -0.086, "energy_above_hull_meV_per_atom": 48, "cohesive_energy_eV_per_atom": 3.79, "band_gap_eV": 0.0, "states_at_fermi_level_per_eV_per_atom": 0.86, "unenhanced_sommerfeld_coefficient_mJ_per_K2_per_mol_of_atoms": 2.03, "density_g_per_cm3": 5.0, "volume_Å3_per_atom": 34.22, "magnetic_order": "ferrimagnetic", "kind_of_order_is_decided_in_this_method": false, "net_moment_μB_per_formula_unit": 0.16, "dimensions_of_bonding": 3, "is_polar": false, "nearest_neighbours_Å": {"Ni–Ni": 2.55, "La–Ni": 2.86, "Ca–La": 3.71}, "neighbours": {"Ca": "8 La at 3.71 to 4.16 Å and 3 Ca (2 at 3.99 and 1 at 4.28 Å)", "La1": "3 Ni (2 at 2.86 and 1 at 2.95 Å), 10 La at 3.69 to 3.99 Å and 1 Ca at 4.16 Å", "La2": "1 Ni at 3.26 Å, 8 La (2 at 3.69, 4 at 3.74 and 2 at 3.99 Å) and 3 Ca (1 at 3.71 and 2 at 3.86 Å) [distorted anticuboctahedron]", "La3": "3 Ni (2 at 2.87 and 1 at 3.12 Å), 7 La at 3.69 to 3.99 Å and 4 Ca (2 at 4.03 and 2 at 4.09 Å)", "Ni": "2 Ni at 2.55 Å (103° apart) and 7 La at 2.86 to 3.26 Å"}, "lowest_mixture_of_other_formulas": [{"formula": "La3Ni", "space_group": "Pnma", "share_of_atoms": 0.8, "formation_energy_eV_per_atom": -0.167, "structure_is_from": "the Materials Project"}, {"formula": "Ca", "share_of_atoms": 0.2}], "energy_above_that_mixture_meV_per_atom": 48}, "structure": {"cell": {"a": 16.312, "b": 3.99, "c": 12.752, "beta": 124.45}, "sites": [["Ca", "4i", 0.1063, 0, 0.4519], ["La", "4i", 0.0817, 0, 0.9431], ["La", "4i", 0.3468, 0, 0.7686], ["La", "4i", 0.3471, 0, 0.2391], ["Ni", "4i", 0.2662, 0, 0.9516]], "relaxed_in": "r²SCAN", "before_relaxation": {"source": "a calculated one from the Alexandria database", "space_group": "C2/m", "cell": {"a": 16.462, "b": 3.917, "c": 12.768, "beta": 125.12}, "sites": [["Ca", "4i", 0.1065, 0, 0.4501], ["La", "4i", 0.0799, 0, 0.9416], ["La", "4i", 0.3436, 0, 0.7669], ["La", "4i", 0.3495, 0, 0.2451], ["Ni", "4i", 0.266, 0, 0.95]]}}, "notes_on_the_results": {"notes": ["A rougher run with slight opposed spins ended close enough in energy to parallel spins that those may not be the lowest, so the kind of order isn't decided.", "DFT often gives a metal weak moments that the real one lacks, so this one's may not be real."]}, "run_times": {"relaxation_and_ground_state": ["The learned potential PET-OMat, first guess at the structure, which DFT may not use (10 atoms): 8 s on 4 vCPUs (AMD EPYC).", "r²SCAN single point, 2 runs (10 atoms): 21 s (120 k-points, light settings) and 2.3 min (36 k-points, spin-polarised) on 4 vCPUs (AMD EPYC).", "r²SCAN single point, 12 runs (10 atoms): from 13 s (120 k-points, spin-polarised, light settings) to 90 s (300 k-points, spin-polarised) on 16 vCPUs (AMD EPYC), summing to 7.6 min.", "r²SCAN relaxation, 3 runs (10 atoms, 120 k-points): from 23 s (6 steps) to 1.7 min (spin-polarised, 8 steps) on 16 vCPUs (AMD EPYC), summing to 3.4 min.", "r²SCAN single point with band energies (10 atoms, 300 k-points, bands at 180 k-points, spin-polarised): 91 s on 16 vCPUs (AMD EPYC).", "Together these used 3.5 vCPU-hours."]}}